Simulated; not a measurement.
{"material": "RuO₂ on GaP(001)", "family": "semiconductors under one contact", "design": {"semiconductor": "GaP", "face": "(001)", "contact": "RuO2"}, "name": "RuO₂ on GaP(001)", "semiconductor": "GaP", "semiconductor_face": "(001)", "contact": "RuO2", "contact_structure": "rutile type", "contact_space_group": "P4_2/mnm", "spin": "none, so any magnetic order is left out", "terminating_element": null, "segregated_element": null, "method": "Periodic cells of alternating semiconductor and contact, each with two interfaces and its own orientation of the contact, which takes the strain. The learned potential PET-MAD chose each cell's endings and arrangement. Our DFT code then relaxed all but the semiconductor's middle in r²SCAN (PAW, 480 eV). A barrier joins r²SCAN's Fermi level to the bulk's HSE06 band edges through the electrostatic potential in that middle, with spin–orbit coupling in the valence edge. It and the interface energy are means of the cell's two interfaces. The interface energy is against the bulk semiconductor and the strained contact, whose strain energy is the learned potential's, at the chemical potentials given, which are in the middle of any range that is left free, and against the pure element for any added atoms. That with no reservoir has each cell at the potentials that favour it least, of those that the two crystals allow. A relaxation has settled once its forces are under 0.12 eV/Å and the next step promises under 0.03 eV, or once they are under 0.35 eV/Å and two steps have gained under 0.03 eV.", "check_against_measurements": {"summary": "The calculated electron barriers were compared with 84 published values, for cleanly laid metals and a few silicides on 16 semiconductors, and their difference between two semiconductors under one contact was 0.42 eV off (root mean square), or 0.38 eV without two partly finished cases. Diamond, SiC, GaN and ZnO were then set aside, as their barriers had been 0.6 to 1.2 eV off in separate checks of changing the contact, and on the other eleven it was 0.30 eV off, against 0.58 eV for predicting none, with barriers that were 0.16 eV too low on average, and nearly 0.4 eV on ZnS, ZnTe and CdTe. The difference between two contacts on one III–V crystal was worse than predicting none, and so was that between two nitrides or other such compounds on Si or Ge. On Ge, counting a later comparison, six of the seven contacts that were calculated under 0.35 eV measure 0.49 to 0.60. The ordered alloys, InAs, GaSb, AlSb, AlP, BP, BAs, BeTe, CdSe, the polar faces of CdS, compound contacts on any of these but Si and Ge, hole barriers, interface energies and the effect of changing the face are unchecked.", "properties": {"electron barrier": {"bar": "missed, with an error in a change of 0.42 eV, against a bar of 0.40 and 1.50 for predicting no change, once two partly finished cases are counted", "least_change_taken_as_resolved": "0.45 eV"}}, "failed": {"a barrier's change between two contacts on one III–V crystal": "an error in a change of 0.22 eV, against a bar of 0.40 and 0.17 for predicting no change", "a barrier's change between two nitrides or other such compounds on Si or Ge": "an error in a change of 0.36 eV, against a bar of 0.40 and 0.26 for predicting no change"}}, "notes": ["every interface is clean and at 0 K; the search lets the outer 3 to 4 Å of each crystal mix, which for a reactive metal can take up most or all of the contact, as that may be only 11 Å thick", "the search is short and can miss the lowest arrangement, and the barriers have no image lowering or band bending", "the k-mesh is shifted to leave out the zone's centre, so states at a band's very edge aren't sampled; a negative barrier means that the Fermi level lies in the band, and its size is rough", "VASP supplied the band edges' small steps from the k-mesh to the true extrema, and the spin–orbit shift"], "caution": "Some of these results are doubtful; see the notes after them.", "electron_barrier_eV": 1.43, "hole_barrier_eV": 0.8, "hse06_band_gap_eV": 2.23, "interface_energy_J_per_m2": -1.42, "interface_energy_with_no_reservoir_J_per_m2": -0.08, "values_are": "means over the cells", "cells_without_a_result": 0, "barrier_standard_error_eV": 0.21, "barrier_standard_error_is": "from the difference between a cell's two interfaces", "chemical_potentials_against_the_elements_eV": {"Ga": -0.53, "P": -0.53, "Ru": -1.77, "O": -0.89}, "cells": [{"contact_face": "(111)", "contact_strains_percent": [5.7, -0.1], "area_angstrom2": 89.1, "formula": "Ga55O70P55Ru27", "electron_barrier_eV": 1.51, "hole_barrier_eV": 0.73, "interface_energy_J_per_m2": -1.48, "rough_electron_barriers_at_the_semiconductors_upper_and_lower_faces_from_the_field_in_its_middle_eV": [1.44, 1.58], "k_mesh": [6, 2, 1], "largest_force_eV_per_angstrom": 0.32, "relaxation_settled": true, "thickest_mixed_layer_angstrom": 2.3, "contact_atoms": 97, "contact_atoms_over_3.6_angstrom_from_the_semiconductors": 45, "structure_from_the_learned_potential": {"lattice_angstrom": [[3.854, 3.854, 0.0], [-11.561, 11.561, 0.0], [-4.504, 6.533, 36.621]], "species": ["O", "O", "O", "O", "Ru", "Ru", "O", "O", "O", "O", "Ru", "O", "O", "O", "O", "Ru", "Ru", "Ru", "Ga", "P", "O", "O", "O", "Ga", "O", "O", "O", "O", "Ga", "O", "O", "Ga", "Ga", "Ga", "Ga", "P", "P", "P", "P", "P", "P", "Ga", "Ga", "Ga", "Ga", "Ga", "Ga", "P", "P", "P", "P", "P", "P", "Ga", "Ga", "Ga", "Ga", "Ga", "Ga", "P", "P", "P", "P", "P", "P", "Ga", "Ga", "Ga", "Ga", "Ga", "Ga", "P", "P", "P", "P", "P", "P", "Ga", "Ga", "Ga", "Ga", "Ga", "Ga", "P", "P", "P", "P", "P", "P", "Ga", "Ga", "Ga", "Ga", "Ga", "Ga", "P", "P", "P", "P", "P", "P", "Ga", "Ga", "Ga", "Ga", "Ga", "Ga", "P", "P", "P", "P", "P", "P", "Ga", "Ga", "Ga", "Ga", "Ga", "Ga", "P", "P", "P", "P", "P", "P", "Ga", "Ga", "Ga", "Ga", "Ga", "Ga", "O", "O", "P", "O", "P", "P", "O", "P", "P", "O", "O", "O", "O", "O", "O", "O", "O", "O", "P", "Ru", "Ru", "O", "O", "Ru", "O", "O", "O", "Ru", "Ru", "Ru", "O", "O", "O", "O", "O", "O", "O", "Ru", "Ru", "Ru", "O", "O", "O", "O", "O", "O", "Ru", "Ru", "Ru", "O", "O", "O", "O", "O", "O", "Ru", "Ru", "Ru", "O", "O", "O", "O", "O", "O", "Ru", "Ru", "Ru", "O", "O", "O", "O", "O", "O", "Ru", "Ru", "Ru"], "cartesian_positions_angstrom": [[-9.208, 12.644, -15.224], [-0.145, 6.026, -15.146], [-6.595, 7.619, -15.02], [-4.995, 9.836, -15.065], [-3.051, 9.476, -14.942], [-0.454, 4.096, -14.971], [-2.413, 4.6, -14.934], [1.461, 3.705, -14.986], [-7.624, 14.943, -14.943], [-4.959, 5.2, -14.83], [-9.515, 10.77, -14.874], [-7.546, 10.379, -14.866], [-0.862, 2.144, -14.812], [-5.824, 12.531, -14.759], [-3.41, 7.5, -14.657], [-0.016, 7.535, -14.059], [-6.345, 9.172, -13.883], [2.568, 2.444, -13.953], [-1.831, 2.269, -13.228], [-5.999, 12.539, -13.186], [-7.606, 12.594, -13.043], [-3.269, 9.433, -12.945], [-0.582, 3.684, -12.899], [-3.147, 7.57, -12.815], [-5.735, 10.962, -12.719], [-1.457, 6.995, -12.608], [-10.001, 11.81, -12.49], [2.26, 4.206, -12.396], [-4.07, 10.621, -11.776], [-4.235, 6.586, -11.71], [-7.302, 8.579, -11.714], [-8.391, 11.724, -11.544], [0.036, 7.39, -11.556], [0.524, 3.853, -11.483], [0.044, 0.09, -11.421], [-7.676, 9.66, -10.519], [-3.941, 5.637, -10.455], [-7.804, 13.531, -10.146], [0.107, 1.993, -10.092], [-3.924, 9.248, -10.038], [0.126, 5.661, -10.088], [-5.754, 13.374, -8.997], [-1.99, 5.813, -8.981], [-1.974, 9.659, -8.899], [-5.826, 9.651, -8.871], [-1.837, 1.991, -8.745], [-9.602, 13.523, -8.68], [-9.594, 11.476, -7.534], [-1.918, 7.702, -7.541], [-5.802, 11.561, -7.509], [-5.82, 7.71, -7.504], [-1.946, 3.938, -7.486], [1.962, 3.903, -7.399], [-7.715, 7.694, -6.137], [-7.705, 11.56, -6.13], [-0.026, 7.704, -6.133], [-3.863, 7.715, -6.166], [0.057, -0.012, -6.113], [-0.011, 3.879, -6.114], [-7.708, 9.634, -4.769], [-7.708, 13.488, -4.769], [-3.854, 5.781, -4.769], [-3.854, 9.634, -4.769], [0.0, 1.927, -4.769], [0.0, 5.781, -4.769], [-5.781, 5.781, -3.406], [-5.781, 9.634, -3.406], [1.927, 5.781, -3.406], [-1.927, 5.781, -3.406], [-9.634, 9.634, -3.406], [1.927, 1.927, -3.406], [-5.781, 7.708, -2.044], [-5.781, 11.561, -2.044], [-1.927, 3.854, -2.044], [-1.927, 7.708, -2.044], [-9.634, 11.561, -2.044], [1.927, 3.854, -2.044], [0.0, 7.708, -0.681], [-3.854, 7.708, -0.681], [0.0, 0.0, -0.681], [0.0, 3.854, -0.681], [-3.854, 11.561, -0.681], [-7.708, 11.561, -0.681], [-3.854, 5.781, 0.681], [-3.854, 9.634, 0.681], [0.0, 1.927, 0.681], [0.0, 5.781, 0.681], [-7.708, 9.634, 0.681], [-7.708, 13.488, 0.681], [1.927, 5.781, 2.044], [-1.927, 5.781, 2.044], [-9.634, 9.634, 2.044], [1.927, 1.927, 2.044], [-5.781, 5.781, 2.044], [-5.781, 9.634, 2.044], [-1.927, 3.854, 3.406], [-1.927, 7.708, 3.406], [-9.634, 11.561, 3.406], [1.927, 3.854, 3.406], [-5.781, 7.708, 3.406], [-5.781, 11.561, 3.406], [0.0, 0.0, 4.769], [0.0, 3.854, 4.769], [-3.854, 11.561, 4.769], [-7.708, 11.561, 4.769], [0.0, 7.708, 4.769], [-3.854, 7.708, 4.769], [0.004, 1.936, 6.127], [0.039, 5.788, 6.121], [-7.72, 9.628, 6.136], [-7.693, 13.492, 6.117], [-3.85, 5.78, 6.139], [-3.91, 9.617, 6.135], [-9.617, 13.484, 7.458], [-1.867, 5.829, 7.475], [-1.981, 9.592, 7.468], [-1.906, 1.955, 7.516], [-9.634, 9.645, 7.507], [-5.832, 9.57, 7.558], [1.988, 3.831, 8.816], [-5.853, 11.567, 8.845], [-1.952, 3.923, 8.857], [-9.623, 11.602, 8.869], [-5.769, 7.582, 8.889], [-1.933, 7.7, 8.902], [-3.892, 4.737, 10.001], [0.032, 3.994, 10.075], [-3.91, 11.27, 10.112], [0.021, 0.088, 10.236], [-7.724, 11.676, 10.277], [-3.823, 7.18, 10.318], [0.465, 5.62, 10.972], [-4.672, 9.926, 11.14], [-0.254, 2.095, 11.445], [-7.413, 8.641, 11.452], [-7.378, 13.608, 11.68], [-8.054, 9.966, 11.818], [-9.626, 9.631, 11.848], [-4.042, 8.782, 12.0], [1.518, 5.638, 12.109], [1.774, 4.242, 12.672], [-2.765, 9.397, 12.603], [0.514, 1.945, 12.787], [-2.029, 6.84, 12.891], [-3.973, 5.204, 12.859], [-7.994, 13.541, 13.058], [-5.032, 8.231, 13.014], [-2.75, 2.806, 13.135], [-7.624, 10.461, 13.176], [-2.443, 5.374, 13.173], [-1.683, 8.481, 14.021], [0.666, 3.441, 14.162], [-2.287, 5.035, 14.759], [-7.174, 8.046, 14.841], [-7.773, 9.836, 15.071], [-11.299, 11.497, 15.099], [-5.66, 10.067, 15.118], [-5.809, 12.993, 15.098], [-5.161, 8.104, 15.037], [-7.777, 13.55, 15.125], [-2.639, 2.976, 15.163], [1.815, 2.283, 15.185], [-0.726, 2.626, 15.204], [-3.215, 7.866, 15.118], [-0.662, 7.301, 15.191], [-5.346, 6.142, 15.22], [0.863, 4.914, 15.379], [-8.145, 11.661, 15.405], [0.394, 1.342, 16.267], [-4.839, 11.579, 16.158], [-2.164, 6.533, 16.226], [-2.688, 2.895, 17.104], [-7.82, 13.263, 17.098], [-5.291, 7.996, 16.983], [-1.124, 5.204, 17.315], [-10.099, 11.649, 17.402], [-3.699, 10.273, 17.196], [0.838, 4.774, 17.343], [-8.154, 11.262, 17.338], [-5.563, 6.032, 17.209], [2.809, 4.373, 17.38], [-6.198, 10.915, 17.417], [-3.59, 5.648, 17.282], [0.55, 2.8, 17.605], [-8.405, 9.208, 17.522], [-2.015, 7.945, 17.502], [-7.669, 14.64, 18.46], [-5.114, 9.468, 18.335], [-2.54, 4.347, 18.417], [0.742, 4.569, 19.273], [-8.195, 11.015, 19.312], [-5.649, 5.843, 19.166], [-1.477, 3.016, 19.485], [-6.592, 13.315, 19.537], [-4.063, 8.137, 19.409], [0.499, 2.625, 19.568], [-8.482, 9.013, 19.482], [-2.098, 7.754, 19.448], [-9.091, 13.78, 19.549], [-6.537, 8.583, 19.403], [-0.143, 7.338, 19.458], [0.236, 0.661, 19.745], [-4.911, 10.883, 19.704], [-2.386, 5.777, 19.776], [-8.023, 12.49, 20.625], [-5.494, 7.259, 20.468], [0.929, 6.02, 20.491]]}, "structure_relaxed_in_r2scan": {"lattice_angstrom": [[3.854, 3.854, 0.0], [-11.561, 11.561, 0.0], [-4.559, 6.339, 36.692]], "species": ["O", "O", "O", "O", "Ru", "Ru", "O", "O", "O", "O", "Ru", "O", "O", "O", "O", "Ru", "Ru", "Ru", "Ga", "P", "O", "O", "O", "Ga", "O", "O", "O", "O", "Ga", "O", "O", "Ga", "Ga", "Ga", "Ga", "P", "P", "P", "P", "P", "P", "Ga", "Ga", "Ga", "Ga", "Ga", "Ga", "P", "P", "P", "P", "P", "P", "Ga", "Ga", "Ga", "Ga", "Ga", "Ga", "P", "P", "P", "P", "P", "P", "Ga", "Ga", "Ga", "Ga", "Ga", "Ga", "P", "P", "P", "P", "P", "P", "Ga", "Ga", "Ga", "Ga", "Ga", "Ga", "P", "P", "P", "P", "P", "P", "Ga", "Ga", "Ga", "Ga", "Ga", "Ga", "P", "P", "P", "P", "P", "P", "Ga", "Ga", "Ga", "Ga", "Ga", "Ga", "P", "P", "P", "P", "P", "P", "Ga", "Ga", "Ga", "Ga", "Ga", "Ga", "P", "P", "P", "P", "P", "P", "Ga", "Ga", "Ga", "Ga", "Ga", "Ga", "O", "O", "P", "O", "P", "P", "O", "P", "P", "O", "O", "O", "O", "O", "O", "O", "O", "O", "P", "Ru", "Ru", "O", "O", "Ru", "O", "O", "O", "Ru", "Ru", "Ru", "O", "O", "O", "O", "O", "O", "O", "Ru", "Ru", "Ru", "O", "O", "O", "O", "O", "O", "Ru", "Ru", "Ru", "O", "O", "O", "O", "O", "O", "Ru", "Ru", "Ru", "O", "O", "O", "O", "O", "O", "Ru", "Ru", "Ru", "O", "O", "O", "O", "O", "O", "Ru", "Ru", "Ru"], "cartesian_positions_angstrom": [[-9.184, 12.72, -15.269], [-0.177, 6.1, -15.194], [-6.642, 7.644, -15.084], [-5.014, 9.888, -15.071], [-3.082, 9.494, -14.95], [-0.466, 4.165, -14.989], [-2.422, 4.664, -14.944], [1.451, 3.786, -15.02], [-7.607, 15.012, -14.996], [-5.028, 5.218, -14.919], [-9.497, 10.826, -14.939], [-7.53, 10.413, -14.95], [-0.869, 2.21, -14.841], [-5.832, 12.612, -14.756], [-3.446, 7.5, -14.679], [0.019, 7.568, -14.033], [-6.385, 9.188, -13.922], [2.579, 2.516, -13.997], [-1.858, 2.312, -13.247], [-6.003, 12.571, -13.176], [-7.61, 12.614, -13.063], [-3.317, 9.43, -12.964], [-0.587, 3.726, -12.925], [-3.155, 7.572, -12.83], [-5.737, 11.006, -12.731], [-1.444, 7.055, -12.61], [-10.022, 11.813, -12.483], [2.261, 4.196, -12.415], [-4.084, 10.634, -11.78], [-4.217, 6.573, -11.715], [-7.291, 8.587, -11.714], [-8.406, 11.728, -11.583], [0.033, 7.389, -11.524], [0.528, 3.861, -11.51], [0.036, 0.085, -11.417], [-7.668, 9.689, -10.537], [-3.934, 5.634, -10.45], [-7.807, 13.516, -10.147], [0.104, 2.0, -10.101], [-3.918, 9.236, -10.042], [0.119, 5.643, -10.075], [-5.741, 13.377, -9.005], [-1.991, 5.808, -8.968], [-1.957, 9.665, -8.905], [-5.832, 9.646, -8.88], [-1.839, 1.989, -8.747], [-9.604, 13.519, -8.683], [-9.596, 11.476, -7.535], [-1.915, 7.711, -7.542], [-5.802, 11.557, -7.514], [-5.823, 7.714, -7.505], [-1.951, 3.934, -7.482], [1.961, 3.901, -7.402], [-7.719, 7.692, -6.138], [-7.705, 11.559, -6.134], [-0.028, 7.703, -6.132], [-3.863, 7.717, -6.168], [0.054, -0.015, -6.116], [-0.012, 3.878, -6.117], [-7.708, 9.634, -4.769], [-7.708, 13.488, -4.769], [-3.854, 5.781, -4.769], [-3.854, 9.634, -4.769], [0.0, 1.927, -4.769], [0.0, 5.781, -4.769], [-5.781, 5.781, -3.406], [-5.781, 9.634, -3.406], [1.927, 5.781, -3.406], [-1.927, 5.781, -3.406], [-9.634, 9.634, -3.406], [1.927, 1.927, -3.406], [-5.781, 7.708, -2.044], [-5.781, 11.561, -2.044], [-1.927, 3.854, -2.044], [-1.927, 7.708, -2.044], [-9.634, 11.561, -2.044], [1.927, 3.854, -2.044], [0.0, 7.708, -0.681], [-3.854, 7.708, -0.681], [0.0, 0.0, -0.681], [0.0, 3.854, -0.681], [-3.854, 11.561, -0.681], [-7.708, 11.561, -0.681], [-3.854, 5.781, 0.681], [-3.854, 9.634, 0.681], [0.0, 1.927, 0.681], [0.0, 5.781, 0.681], [-7.708, 9.634, 0.681], [-7.708, 13.488, 0.681], [1.927, 5.781, 2.044], [-1.927, 5.781, 2.044], [-9.634, 9.634, 2.044], [1.927, 1.927, 2.044], [-5.781, 5.781, 2.044], [-5.781, 9.634, 2.044], [-1.927, 3.854, 3.406], [-1.927, 7.708, 3.406], [-9.634, 11.561, 3.406], [1.927, 3.854, 3.406], [-5.781, 7.708, 3.406], [-5.781, 11.561, 3.406], [0.0, 0.0, 4.769], [0.0, 3.854, 4.769], [-3.854, 11.561, 4.769], [-7.708, 11.561, 4.769], [0.0, 7.708, 4.769], [-3.854, 7.708, 4.769], [0.032, 1.941, 6.123], [0.056, 5.793, 6.117], [-7.72, 9.625, 6.151], [-7.685, 13.494, 6.139], [-3.865, 5.779, 6.13], [-3.922, 9.621, 6.141], [-9.61, 13.493, 7.481], [-1.875, 5.852, 7.426], [-1.993, 9.608, 7.467], [-1.867, 1.988, 7.492], [-9.628, 9.622, 7.534], [-5.839, 9.561, 7.579], [2.021, 3.89, 8.82], [-5.861, 11.543, 8.898], [-1.892, 3.965, 8.828], [-9.618, 11.602, 8.886], [-5.789, 7.576, 8.918], [-1.968, 7.691, 8.878], [-3.891, 4.698, 9.89], [0.086, 4.168, 10.076], [-3.924, 11.214, 10.172], [0.041, 0.11, 10.266], [-7.746, 11.692, 10.328], [-3.837, 7.127, 10.319], [0.575, 5.871, 10.958], [-4.612, 9.862, 11.248], [-0.105, 2.208, 11.396], [-7.444, 8.634, 11.459], [-7.403, 13.617, 11.726], [-8.086, 9.949, 11.856], [-9.659, 9.601, 11.883], [-4.113, 8.638, 12.074], [1.667, 5.881, 12.033], [1.726, 4.622, 12.84], [-2.867, 9.145, 12.839], [0.655, 2.028, 12.732], [-1.811, 5.807, 12.504], [-4.171, 4.999, 13.019], [-8.024, 13.561, 13.098], [-5.165, 8.056, 13.008], [-2.399, 3.268, 13.049], [-7.656, 10.405, 13.228], [-2.697, 4.931, 13.291], [-1.85, 8.218, 14.272], [0.735, 3.435, 14.218], [-2.337, 4.895, 14.801], [-7.331, 7.939, 14.845], [-7.857, 9.765, 15.133], [-11.378, 11.401, 15.184], [-5.771, 9.934, 15.154], [-5.905, 12.909, 15.202], [-5.361, 7.979, 15.056], [-7.833, 13.442, 15.22], [-2.57, 2.867, 15.232], [1.756, 2.172, 15.267], [-0.665, 2.545, 15.215], [-3.472, 7.69, 15.162], [-0.61, 7.059, 15.188], [-5.533, 5.975, 15.309], [0.932, 4.819, 15.48], [-8.226, 11.581, 15.456], [0.364, 1.251, 16.333], [-4.927, 11.454, 16.215], [-2.229, 6.481, 16.212], [-2.694, 2.793, 17.159], [-7.883, 13.147, 17.189], [-5.462, 7.913, 17.025], [-1.172, 5.135, 17.333], [-10.149, 11.546, 17.471], [-3.792, 10.149, 17.257], [0.803, 4.677, 17.408], [-8.231, 11.138, 17.391], [-5.683, 5.932, 17.263], [2.749, 4.285, 17.454], [-6.278, 10.774, 17.471], [-3.655, 5.58, 17.29], [0.479, 2.709, 17.654], [-8.512, 9.115, 17.57], [-2.078, 7.857, 17.529], [-7.731, 14.548, 18.536], [-5.209, 9.339, 18.394], [-2.599, 4.279, 18.432], [0.696, 4.494, 19.337], [-8.264, 10.901, 19.372], [-5.712, 5.747, 19.224], [-1.533, 2.956, 19.54], [-6.671, 13.212, 19.608], [-4.126, 8.026, 19.448], [0.423, 2.547, 19.605], [-8.579, 8.899, 19.537], [-2.154, 7.654, 19.481], [-9.176, 13.68, 19.596], [-6.629, 8.464, 19.473], [-0.191, 7.254, 19.489], [0.141, 0.58, 19.81], [-5.007, 10.763, 19.751], [-2.442, 5.67, 19.776], [-8.115, 12.359, 20.668], [-5.551, 7.148, 20.521], [0.881, 5.926, 20.54]]}}, {"contact_face": "(100)", "contact_strains_percent": [6.9, -0.1], "area_angstrom2": 89.1, "formula": "Ga54O76P48Ru30", "electron_barrier_eV": 1.42, "hole_barrier_eV": 0.82, "interface_energy_J_per_m2": -1.57, "k_mesh": [6, 2, 1], "largest_force_eV_per_angstrom": 0.079, "relaxation_settled": true, "thickest_mixed_layer_angstrom": 2.7, "contact_atoms": 106, "contact_atoms_over_3.6_angstrom_from_the_semiconductors": 53, "structure_from_the_learned_potential": {"lattice_angstrom": [[3.854, 3.854, 0.0], [-11.561, 11.561, 0.0], [-5.912, 3.853, 35.82]], "species": ["O", "O", "O", "O", "O", "O", "Ru", "O", "O", "O", "O", "O", "O", "Ru", "Ru", "Ru", "Ru", "Ru", "O", "O", "O", "O", "O", "O", "O", "Ga", "O", "O", "O", "Ga", "Ga", "Ga", "Ga", "O", "Ga", "O", "O", "P", "P", "P", "P", "P", "P", "O", "Ga", "Ga", "Ga", "Ga", "Ga", "Ga", "P", "P", "P", "P", "P", "P", "Ga", "Ga", "Ga", "Ga", "Ga", "Ga", "P", "P", "P", "P", "P", "P", "Ga", "Ga", "Ga", "Ga", "Ga", "Ga", "P", "P", "P", "P", "P", "P", "Ga", "Ga", "Ga", "Ga", "Ga", "Ga", "P", "P", "P", "P", "P", "P", "Ga", "Ga", "Ga", "Ga", "Ga", "Ga", "P", "P", "P", "P", "P", "P", "Ga", "Ga", "Ga", "Ga", "Ga", "Ga", "P", "P", "P", "P", "P", "P", "Ga", "Ga", "Ga", "Ga", "Ga", "Ga", "P", "P", "P", "P", "P", "P", "O", "O", "Ga", "Ga", "Ga", "Ga", "Ga", "Ga", "O", "O", "O", "O", "O", "O", "O", "O", "O", "O", "O", "O", "Ru", "Ru", "Ru", "Ru", "Ru", "Ru", "O", "O", "O", "O", "O", "O", "O", "O", "O", "O", "O", "O", "Ru", "Ru", "Ru", "Ru", "Ru", "Ru", "O", "O", "O", "O", "O", "O", "O", "O", "O", "O", "O", "O", "Ru", "Ru", "Ru", "Ru", "Ru", "Ru", "O", "O", "O", "O", "O", "O", "O", "O", "O", "O", "O", "O", "Ru", "Ru", "Ru", "Ru", "Ru", "Ru"], "cartesian_positions_angstrom": [[-3.68, 4.732, -15.678], [-6.199, 9.982, -15.598], [-3.029, 9.397, -15.614], [-9.398, 10.565, -15.555], [2.83, 3.444, -15.512], [-0.336, 4.393, -15.395], [-0.121, 6.722, -15.147], [-2.039, 6.862, -15.185], [-4.99, 7.43, -15.114], [-4.294, 11.912, -15.051], [-7.489, 12.472, -15.002], [0.867, 1.561, -14.993], [-2.088, 2.283, -15.057], [-3.325, 8.004, -14.378], [-6.417, 8.653, -14.269], [-5.719, 13.061, -14.224], [-0.421, 2.88, -14.259], [-8.933, 13.62, -14.157], [-7.187, 14.177, -13.4], [-0.269, 7.495, -13.391], [-7.807, 9.767, -13.375], [-4.647, 9.11, -13.36], [1.23, 3.272, -13.252], [-1.253, 4.256, -12.914], [-3.495, 6.726, -12.786], [-2.987, 4.899, -12.729], [-5.816, 11.729, -12.611], [-9.103, 12.136, -12.543], [-6.483, 7.439, -12.574], [-7.539, 11.208, -12.082], [-4.761, 7.831, -11.935], [-10.664, 11.292, -11.887], [0.303, 4.129, -11.873], [0.985, 5.854, -11.583], [-4.229, 11.478, -11.63], [-0.169, 1.218, -11.502], [-4.977, 5.523, -10.397], [-3.533, 4.847, -10.414], [-7.449, 13.412, -10.366], [0.158, 2.28, -10.352], [-7.791, 9.596, -10.291], [-4.218, 9.481, -10.299], [0.548, 6.426, -10.211], [-0.767, 5.674, -9.893], [-9.382, 13.59, -9.084], [-2.326, 9.533, -8.937], [-9.619, 9.682, -8.844], [-5.984, 9.62, -8.843], [-1.596, 2.079, -8.729], [-2.163, 5.653, -8.652], [2.013, 3.891, -7.58], [-5.87, 7.628, -7.558], [-9.578, 11.668, -7.571], [-2.012, 7.684, -7.517], [-5.799, 11.561, -7.494], [-1.859, 3.85, -7.271], [-7.748, 7.694, -6.132], [-7.713, 11.576, -6.142], [-0.045, 7.694, -6.1], [-3.941, 7.699, -6.142], [0.076, 0.012, -6.172], [0.148, 3.869, -6.092], [-7.708, 9.634, -4.769], [-7.708, 13.488, -4.769], [-3.854, 5.781, -4.769], [-3.854, 9.634, -4.769], [0.0, 1.927, -4.769], [0.0, 5.781, -4.769], [-5.781, 5.781, -3.406], [-5.781, 9.634, -3.406], [1.927, 5.781, -3.406], [-1.927, 5.781, -3.406], [-9.634, 9.634, -3.406], [1.927, 1.927, -3.406], [-5.781, 7.708, -2.044], [-5.781, 11.561, -2.044], [-1.927, 3.854, -2.044], [-1.927, 7.708, -2.044], [-9.634, 11.561, -2.044], [1.927, 3.854, -2.044], [0.0, 7.708, -0.681], [-3.854, 7.708, -0.681], [0.0, 0.0, -0.681], [0.0, 3.854, -0.681], [-3.854, 11.561, -0.681], [-7.708, 11.561, -0.681], [-3.854, 5.781, 0.681], [-3.854, 9.634, 0.681], [0.0, 1.927, 0.681], [0.0, 5.781, 0.681], [-7.708, 9.634, 0.681], [-7.708, 13.488, 0.681], [1.927, 5.781, 2.044], [-1.927, 5.781, 2.044], [-9.634, 9.634, 2.044], [1.927, 1.927, 2.044], [-5.781, 5.781, 2.044], [-5.781, 9.634, 2.044], [-1.927, 3.854, 3.406], [-1.927, 7.708, 3.406], [-9.634, 11.561, 3.406], [1.927, 3.854, 3.406], [-5.781, 7.708, 3.406], [-5.781, 11.561, 3.406], [0.0, 0.0, 4.769], [0.0, 3.854, 4.769], [-3.854, 11.561, 4.769], [-7.708, 11.561, 4.769], [0.0, 7.708, 4.769], [-3.854, 7.708, 4.769], [-0.043, 1.946, 6.159], [0.013, 5.711, 6.133], [-7.718, 9.681, 6.129], [-7.806, 13.434, 6.078], [-3.779, 5.843, 6.126], [-3.789, 9.636, 6.211], [-9.724, 9.663, 7.388], [1.9, 5.759, 7.54], [1.864, 2.044, 7.511], [-1.867, 5.816, 7.532], [-5.79, 9.672, 7.542], [-5.628, 5.917, 7.577], [-2.604, 3.864, 8.772], [-1.03, 7.759, 8.773], [-5.83, 11.687, 8.83], [2.346, 3.829, 8.899], [-5.89, 7.814, 8.941], [-10.809, 11.128, 9.037], [-10.152, 12.565, 9.072], [-7.197, 11.983, 9.556], [-4.131, 11.718, 10.595], [-4.733, 8.319, 10.968], [1.318, 2.763, 10.973], [-7.056, 13.508, 10.985], [-2.002, 3.352, 11.07], [-1.402, 7.773, 11.115], [-0.483, 2.268, 11.235], [-3.187, 7.369, 11.42], [-8.85, 13.231, 11.488], [0.104, 6.725, 11.517], [-5.524, 12.601, 11.623], [-4.418, 10.067, 11.672], [-6.426, 8.079, 11.708], [-5.073, 5.516, 12.004], [-1.814, 4.898, 12.021], [1.39, 4.274, 12.03], [-10.768, 11.253, 12.092], [-7.601, 10.796, 12.106], [-0.676, 0.857, 12.9], [-9.028, 11.759, 12.922], [-5.946, 11.132, 12.94], [-3.321, 5.963, 12.964], [-0.069, 5.336, 12.976], [-6.531, 6.581, 12.995], [1.702, 5.892, 13.722], [1.032, 1.422, 13.724], [-1.563, 6.502, 13.765], [-4.793, 7.097, 13.796], [-7.307, 12.317, 13.791], [-4.147, 11.551, 13.812], [-6.062, 9.679, 14.219], [-2.863, 9.027, 14.249], [2.954, 3.353, 14.219], [-3.493, 4.58, 14.246], [-9.23, 10.378, 14.241], [-0.26, 3.962, 14.253], [-7.784, 9.182, 15.08], [-4.598, 8.538, 15.11], [-7.127, 13.748, 15.082], [-2.006, 3.434, 15.084], [1.214, 2.815, 15.069], [-1.378, 7.907, 15.103], [-5.679, 12.578, 15.912], [-6.333, 8.031, 15.948], [-8.882, 13.223, 15.904], [0.102, 6.761, 15.92], [-0.534, 2.295, 15.914], [-3.123, 7.395, 15.956], [-7.575, 10.621, 16.385], [-4.408, 9.969, 16.422], [-10.823, 11.308, 16.378], [-1.835, 4.837, 16.41], [1.386, 4.219, 16.398], [-5.036, 5.466, 16.423], [-9.075, 11.797, 17.209], [-5.857, 11.177, 17.205], [-0.726, 0.89, 17.229], [-3.299, 5.978, 17.27], [-0.09, 5.359, 17.241], [-6.495, 6.613, 17.266], [-4.09, 11.656, 18.086], [-4.757, 7.129, 18.134], [-7.355, 12.299, 18.048], [1.655, 5.88, 18.076], [1.021, 1.401, 18.059], [-1.544, 6.481, 18.098], [-9.31, 10.341, 18.478], [-5.972, 9.866, 18.703], [2.936, 3.34, 18.543], [-3.487, 4.57, 18.601], [-0.288, 3.966, 18.566], [-2.77, 9.014, 18.582], [-7.849, 9.22, 19.367], [-4.444, 8.502, 19.449], [-7.176, 13.708, 19.356], [-2.016, 3.417, 19.418], [1.188, 2.826, 19.383], [-1.347, 7.86, 19.45]]}, "structure_relaxed_in_r2scan": {"lattice_angstrom": [[3.854, 3.854, 0.0], [-11.561, 11.561, 0.0], [-5.907, 3.837, 35.797]], "species": ["O", "O", "O", "O", "O", "O", "Ru", "O", "O", "O", "O", "O", "O", "Ru", "Ru", "Ru", "Ru", "Ru", "O", "O", "O", "O", "O", "O", "O", "Ga", "O", "O", "O", "Ga", "Ga", "Ga", "Ga", "O", "Ga", "O", "O", "P", "P", "P", "P", "P", "P", "O", "Ga", "Ga", "Ga", "Ga", "Ga", "Ga", "P", "P", "P", "P", "P", "P", "Ga", "Ga", "Ga", "Ga", "Ga", "Ga", "P", "P", "P", "P", "P", "P", "Ga", "Ga", "Ga", "Ga", "Ga", "Ga", "P", "P", "P", "P", "P", "P", "Ga", "Ga", "Ga", "Ga", "Ga", "Ga", "P", "P", "P", "P", "P", "P", "Ga", "Ga", "Ga", "Ga", "Ga", "Ga", "P", "P", "P", "P", "P", "P", "Ga", "Ga", "Ga", "Ga", "Ga", "Ga", "P", "P", "P", "P", "P", "P", "Ga", "Ga", "Ga", "Ga", "Ga", "Ga", "P", "P", "P", "P", "P", "P", "O", "O", "Ga", "Ga", "Ga", "Ga", "Ga", "Ga", "O", "O", "O", "O", "O", "O", "O", "O", "O", "O", "O", "O", "Ru", "Ru", "Ru", "Ru", "Ru", "Ru", "O", "O", "O", "O", "O", "O", "O", "O", "O", "O", "O", "O", "Ru", "Ru", "Ru", "Ru", "Ru", "Ru", "O", "O", "O", "O", "O", "O", "O", "O", "O", "O", "O", "O", "Ru", "Ru", "Ru", "Ru", "Ru", "Ru", "O", "O", "O", "O", "O", "O", "O", "O", "O", "O", "O", "O", "Ru", "Ru", "Ru", "Ru", "Ru", "Ru"], "cartesian_positions_angstrom": [[-3.687, 4.712, -15.698], [-6.214, 9.98, -15.592], [-3.044, 9.387, -15.622], [-9.406, 10.56, -15.541], [2.822, 3.462, -15.482], [-0.345, 4.303, -15.409], [-0.087, 6.699, -15.144], [-2.033, 6.856, -15.182], [-4.996, 7.434, -15.136], [-4.297, 11.907, -15.064], [-7.481, 12.473, -15.002], [0.903, 1.556, -14.999], [-2.059, 2.274, -14.991], [-3.32, 7.996, -14.402], [-6.412, 8.631, -14.296], [-5.72, 13.054, -14.231], [-0.417, 2.85, -14.22], [-8.925, 13.613, -14.154], [-7.19, 14.17, -13.388], [-0.213, 7.451, -13.383], [-7.806, 9.76, -13.394], [-4.635, 9.1, -13.378], [1.229, 3.263, -13.225], [-1.235, 4.286, -12.902], [-3.488, 6.722, -12.789], [-2.974, 4.898, -12.718], [-5.822, 11.734, -12.627], [-9.105, 12.138, -12.597], [-6.479, 7.446, -12.581], [-7.548, 11.201, -12.109], [-4.753, 7.835, -11.95], [-10.67, 11.324, -11.9], [0.298, 4.14, -11.858], [1.009, 5.836, -11.549], [-4.234, 11.464, -11.65], [-0.152, 1.264, -11.534], [-5.012, 5.458, -10.399], [-3.551, 4.843, -10.41], [-7.468, 13.437, -10.376], [0.152, 2.303, -10.346], [-7.802, 9.588, -10.308], [-4.223, 9.474, -10.305], [0.523, 6.421, -10.198], [-0.845, 5.742, -9.971], [-9.404, 13.579, -9.083], [-2.338, 9.53, -8.932], [-9.631, 9.672, -8.856], [-5.996, 9.616, -8.85], [-1.608, 2.078, -8.732], [-2.177, 5.668, -8.664], [2.003, 3.888, -7.581], [-5.867, 7.628, -7.561], [-9.582, 11.659, -7.574], [-2.016, 7.685, -7.504], [-5.804, 11.561, -7.502], [-1.846, 3.86, -7.28], [-7.752, 7.692, -6.137], [-7.716, 11.576, -6.145], [-0.036, 7.691, -6.105], [-3.947, 7.7, -6.134], [0.067, 0.01, -6.177], [0.142, 3.869, -6.089], [-7.708, 9.634, -4.769], [-7.708, 13.488, -4.769], [-3.854, 5.781, -4.769], [-3.854, 9.634, -4.769], [0.0, 1.927, -4.769], [0.0, 5.781, -4.769], [-5.781, 5.781, -3.406], [-5.781, 9.634, -3.406], [1.927, 5.781, -3.406], [-1.927, 5.781, -3.406], [-9.634, 9.634, -3.406], [1.927, 1.927, -3.406], [-5.781, 7.708, -2.044], [-5.781, 11.561, -2.044], [-1.927, 3.854, -2.044], [-1.927, 7.708, -2.044], [-9.634, 11.561, -2.044], [1.927, 3.854, -2.044], [0.0, 7.708, -0.681], [-3.854, 7.708, -0.681], [0.0, 0.0, -0.681], [0.0, 3.854, -0.681], [-3.854, 11.561, -0.681], [-7.708, 11.561, -0.681], [-3.854, 5.781, 0.681], [-3.854, 9.634, 0.681], [0.0, 1.927, 0.681], [0.0, 5.781, 0.681], [-7.708, 9.634, 0.681], [-7.708, 13.488, 0.681], [1.927, 5.781, 2.044], [-1.927, 5.781, 2.044], [-9.634, 9.634, 2.044], [1.927, 1.927, 2.044], [-5.781, 5.781, 2.044], [-5.781, 9.634, 2.044], [-1.927, 3.854, 3.406], [-1.927, 7.708, 3.406], [-9.634, 11.561, 3.406], [1.927, 3.854, 3.406], [-5.781, 7.708, 3.406], [-5.781, 11.561, 3.406], [0.0, 0.0, 4.769], [0.0, 3.854, 4.769], [-3.854, 11.561, 4.769], [-7.708, 11.561, 4.769], [0.0, 7.708, 4.769], [-3.854, 7.708, 4.769], [-0.031, 1.948, 6.154], [0.017, 5.715, 6.132], [-7.704, 9.687, 6.132], [-7.781, 13.432, 6.084], [-3.773, 5.84, 6.121], [-3.784, 9.642, 6.204], [-9.702, 9.667, 7.398], [1.908, 5.755, 7.533], [1.886, 2.053, 7.498], [-1.865, 5.82, 7.533], [-5.773, 9.709, 7.542], [-5.624, 5.921, 7.566], [-2.602, 3.864, 8.772], [-1.031, 7.768, 8.773], [-5.827, 11.707, 8.856], [2.368, 3.828, 8.905], [-5.867, 7.83, 8.922], [-10.812, 11.147, 9.029], [-10.167, 12.599, 9.062], [-7.223, 12.022, 9.534], [-4.154, 11.726, 10.616], [-4.726, 8.324, 10.956], [1.317, 2.737, 10.973], [-7.063, 13.512, 10.971], [-2.006, 3.349, 11.07], [-1.399, 7.766, 11.116], [-0.49, 2.27, 11.275], [-3.182, 7.365, 11.441], [-8.843, 13.222, 11.523], [0.105, 6.719, 11.534], [-5.565, 12.574, 11.652], [-4.437, 10.058, 11.696], [-6.418, 8.036, 11.702], [-5.066, 5.498, 12.029], [-1.819, 4.886, 12.046], [1.388, 4.25, 12.048], [-10.766, 11.251, 12.088], [-7.622, 10.76, 12.081], [-0.687, 0.847, 12.921], [-9.04, 11.75, 12.935], [-5.979, 11.103, 12.951], [-3.32, 5.962, 12.968], [-0.07, 5.334, 12.975], [-6.534, 6.566, 12.996], [1.686, 5.895, 13.728], [1.012, 1.423, 13.726], [-1.564, 6.511, 13.765], [-4.799, 7.094, 13.804], [-7.335, 12.284, 13.79], [-4.149, 11.546, 13.814], [-6.062, 9.672, 14.22], [-2.86, 9.02, 14.244], [2.948, 3.341, 14.214], [-3.494, 4.587, 14.246], [-9.252, 10.362, 14.218], [-0.268, 3.964, 14.244], [-7.795, 9.168, 15.059], [-4.598, 8.527, 15.097], [-7.146, 13.734, 15.066], [-2.018, 3.439, 15.074], [1.193, 2.811, 15.055], [-1.384, 7.91, 15.101], [-5.693, 12.562, 15.9], [-6.336, 8.025, 15.955], [-8.902, 13.207, 15.902], [0.095, 6.757, 15.925], [-0.547, 2.286, 15.914], [-3.121, 7.382, 15.956], [-7.595, 10.608, 16.349], [-4.396, 9.949, 16.404], [-10.84, 11.294, 16.362], [-1.846, 4.836, 16.401], [1.375, 4.214, 16.378], [-5.045, 5.463, 16.422], [-9.09, 11.78, 17.191], [-5.864, 11.148, 17.178], [-0.735, 0.875, 17.216], [-3.305, 5.978, 17.273], [-0.093, 5.355, 17.234], [-6.504, 6.612, 17.269], [-4.112, 11.649, 18.078], [-4.741, 7.14, 18.134], [-7.373, 12.291, 18.024], [1.651, 5.87, 18.075], [1.008, 1.386, 18.056], [-1.545, 6.484, 18.1], [-9.309, 10.329, 18.47], [-6.008, 9.845, 18.668], [2.926, 3.33, 18.518], [-3.484, 4.563, 18.591], [-0.286, 3.956, 18.546], [-2.786, 9.037, 18.596], [-7.87, 9.191, 19.372], [-4.473, 8.514, 19.461], [-7.192, 13.683, 19.332], [-2.019, 3.405, 19.415], [1.18, 2.81, 19.373], [-1.351, 7.855, 19.453]]}}, {"contact_face": "(100)", "contact_strains_percent": [6.2, 0.5], "area_angstrom2": 89.1, "formula": "Ga48O87P48Ru36", "electron_barrier_eV": 1.37, "hole_barrier_eV": 0.86, "interface_energy_J_per_m2": -1.21, "rough_electron_barriers_at_the_semiconductors_upper_and_lower_faces_from_the_field_in_its_middle_eV": [2.01, 0.74], "k_mesh": [4, 2, 1], "largest_force_eV_per_angstrom": 0.078, "relaxation_settled": true, "thickest_mixed_layer_angstrom": 2.3, "contact_atoms": 123, "contact_atoms_over_3.6_angstrom_from_the_semiconductors": 72, "structure_from_the_learned_potential": {"lattice_angstrom": [[7.707, 0.0, 0.0], [0.0, 11.561, 0.0], [0.791, -1.352, 36.302]], "species": ["O", "O", "O", "O", "O", "O", "O", "O", "O", "O", "O", "O", "Ru", "Ru", "Ru", "Ru", "Ru", "Ru", "O", "O", "O", "O", "O", "O", "O", "O", "O", "O", "P", "P", "O", "O", "P", "P", "P", "P", "Ga", "Ga", "Ga", "Ga", "Ga", "O", "Ga", "P", "P", "P", "P", "P", "P", "Ga", "Ga", "Ga", "Ga", "Ga", "Ga", "P", "P", "P", "P", "P", "P", "Ga", "Ga", "Ga", "Ga", "Ga", "Ga", "P", "P", "P", "P", "P", "P", "Ga", "Ga", "Ga", "Ga", "Ga", "Ga", "P", "P", "P", "P", "P", "P", "Ga", "Ga", "Ga", "Ga", "Ga", "Ga", "P", "P", "P", "P", "P", "P", "Ga", "Ga", "Ga", "Ga", "Ga", "Ga", "P", "P", "P", "P", "P", "P", "Ga", "Ga", "Ga", "Ga", "Ga", "Ga", "P", "P", "O", "P", "P", "P", "P", "O", "Ga", "Ga", "Ga", "Ga", "Ga", "Ga", "O", "O", "O", "O", "O", "O", "O", "O", "O", "O", "O", "O", "Ru", "Ru", "Ru", "Ru", "Ru", "Ru", "O", "O", "O", "O", "O", "O", "O", "O", "O", "O", "O", "O", "Ru", "Ru", "Ru", "Ru", "Ru", "Ru", "O", "O", "O", "O", "O", "O", "O", "O", "O", "O", "O", "O", "Ru", "Ru", "Ru", "Ru", "Ru", "Ru", "O", "O", "O", "O", "O", "O", "O", "O", "O", "O", "O", "O", "Ru", "Ru", "Ru", "Ru", "Ru", "Ru", "O", "O", "O", "O", "O", "O", "O", "O", "O", "O", "O", "O", "Ru", "Ru", "Ru", "Ru", "Ru", "Ru"], "cartesian_positions_angstrom": [[2.722, 7.299, -13.969], [0.18, 9.204, -13.956], [2.741, 1.532, -13.93], [5.294, 11.175, -13.942], [5.317, 5.375, -13.898], [0.152, 3.488, -13.889], [2.741, 10.193, -13.582], [2.712, 4.383, -13.528], [5.308, 8.221, -13.534], [0.118, 0.542, -13.519], [0.231, 6.348, -13.479], [5.328, 2.488, -13.409], [6.133, 6.613, -12.729], [3.451, 8.535, -12.731], [6.095, 0.779, -12.698], [0.983, 10.384, -12.704], [3.499, 2.757, -12.681], [0.988, 4.67, -12.67], [1.823, 8.92, -11.803], [1.527, 2.822, -11.712], [4.294, 6.732, -11.698], [4.218, 1.089, -11.688], [7.103, 10.199, -11.38], [7.113, 5.243, -11.364], [4.347, 9.698, -11.336], [1.546, 0.278, -11.284], [4.245, 4.151, -11.214], [7.094, 1.625, -10.888], [0.976, 1.634, -10.863], [3.875, 5.548, -10.753], [7.246, 7.684, -10.705], [2.314, 5.69, -10.637], [7.341, 9.282, -10.163], [3.969, 0.883, -10.128], [7.188, 6.126, -10.066], [3.843, 10.189, -9.961], [6.013, 1.4, -9.26], [1.756, 9.587, -9.071], [1.52, 5.763, -8.897], [5.236, 5.927, -8.82], [2.055, 1.823, -8.845], [6.179, 3.144, -8.776], [5.638, 9.634, -8.595], [1.932, 3.822, -7.609], [1.868, 7.698, -7.593], [1.965, 11.475, -7.509], [5.8, 4.06, -7.524], [5.978, 0.012, -7.39], [5.621, 7.71, -7.382], [3.908, 0.009, -6.139], [3.847, 3.83, -6.169], [3.716, 7.712, -6.08], [0.143, 0.0, -6.047], [0.026, 3.876, -6.142], [-0.034, 7.696, -6.147], [3.854, 1.927, -4.769], [3.854, 5.781, -4.769], [3.854, 9.634, -4.769], [0.0, 1.927, -4.769], [0.0, 5.781, -4.769], [0.0, 9.634, -4.769], [5.781, 9.634, -3.406], [5.781, 1.927, -3.406], [5.781, 5.781, -3.406], [1.927, 9.634, -3.406], [1.927, 1.927, -3.406], [1.927, 5.781, -3.406], [5.781, 0.0, -2.044], [5.781, 3.854, -2.044], [5.781, 7.708, -2.044], [1.927, 0.0, -2.044], [1.927, 3.854, -2.044], [1.927, 7.708, -2.044], [0.0, 7.708, -0.681], [0.0, 0.0, -0.681], [0.0, 3.854, -0.681], [3.854, 7.708, -0.681], [3.854, 0.0, -0.681], [3.854, 3.854, -0.681], [0.0, 9.634, 0.681], [0.0, 1.927, 0.681], [0.0, 5.781, 0.681], [3.854, 9.634, 0.681], [3.854, 1.927, 0.681], [3.854, 5.781, 0.681], [1.927, 5.781, 2.044], [1.927, 9.634, 2.044], [1.927, 1.927, 2.044], [5.781, 5.781, 2.044], [5.781, 9.634, 2.044], [5.781, 1.927, 2.044], [1.927, 7.708, 3.406], [1.927, 0.0, 3.406], [1.927, 3.854, 3.406], [5.781, 7.708, 3.406], [5.781, 0.0, 3.406], [5.781, 3.854, 3.406], [3.854, 3.854, 4.769], [3.854, 7.708, 4.769], [3.854, 0.0, 4.769], [7.708, 3.854, 4.769], [7.708, 7.708, 4.769], [7.708, 0.0, 4.769], [3.858, 5.816, 6.093], [3.841, 9.63, 6.151], [3.91, 1.882, 6.065], [7.678, 5.761, 6.148], [7.606, 9.64, 6.13], [7.779, 1.959, 6.186], [1.933, 6.13, 7.398], [1.84, 9.891, 7.419], [5.81, 1.756, 7.494], [5.735, 5.811, 7.531], [2.067, 1.781, 7.529], [5.715, 9.534, 7.662], [5.145, 3.746, 8.649], [2.016, 8.031, 8.782], [2.143, 4.938, 8.829], [5.592, 11.498, 8.941], [2.839, 3.542, 8.998], [1.648, 0.033, 8.969], [6.033, 7.56, 9.028], [3.446, 8.245, 9.39], [0.313, 7.815, 10.35], [3.487, 0.025, 10.494], [6.056, 4.043, 10.751], [4.358, 7.199, 10.853], [6.797, 11.032, 10.932], [1.878, 3.126, 11.157], [7.728, 3.396, 11.297], [7.518, 9.347, 11.352], [5.068, 5.481, 11.452], [2.567, 7.103, 11.47], [2.642, 1.49, 11.538], [5.026, 11.178, 11.613], [0.033, 6.691, 11.841], [2.643, 10.473, 11.929], [5.216, 2.826, 11.928], [7.687, 0.671, 12.031], [5.047, 8.408, 12.107], [2.527, 4.496, 12.181], [1.766, 6.25, 12.894], [6.909, 2.322, 12.935], [1.763, 0.379, 12.951], [6.852, 8.169, 12.947], [4.274, 10.03, 13.005], [4.334, 4.316, 12.995], [0.963, 7.895, 13.735], [0.984, 2.099, 13.751], [6.149, 4.039, 13.759], [3.529, 5.964, 13.81], [6.082, 9.8, 13.812], [3.51, 0.137, 13.829], [0.955, 10.749, 14.215], [6.092, 1.162, 14.21], [6.115, 6.939, 14.218], [0.963, 5.036, 14.203], [3.562, 3.075, 14.229], [3.494, 8.831, 14.262], [1.732, 9.096, 15.101], [1.762, 3.346, 15.058], [6.889, 11.042, 15.076], [4.32, 7.184, 15.096], [6.906, 5.272, 15.074], [4.324, 1.409, 15.084], [7.672, 9.381, 15.939], [7.7, 3.606, 15.916], [5.12, 11.315, 15.935], [2.54, 7.443, 15.948], [5.124, 5.524, 15.929], [2.544, 1.687, 15.924], [2.545, 10.34, 16.374], [2.548, 4.564, 16.363], [7.693, 0.715, 16.355], [5.117, 8.419, 16.378], [7.687, 6.492, 16.377], [5.126, 2.644, 16.363], [1.757, 0.449, 17.212], [1.75, 6.216, 17.23], [6.899, 2.376, 17.208], [4.324, 10.084, 17.223], [6.89, 8.153, 17.231], [4.323, 4.297, 17.216], [0.957, 7.887, 18.084], [0.958, 2.102, 18.071], [6.096, 9.82, 18.082], [3.527, 5.952, 18.079], [6.098, 4.028, 18.07], [3.53, 0.188, 18.072], [0.961, 10.787, 18.504], [0.955, 4.984, 18.511], [6.104, 1.154, 18.503], [3.53, 8.858, 18.511], [6.096, 6.916, 18.507], [3.528, 3.068, 18.506], [1.753, 9.127, 19.361], [1.751, 3.32, 19.361], [6.901, 11.055, 19.361], [4.326, 7.19, 19.359], [6.885, 5.251, 19.359], [4.329, 1.417, 19.36], [7.691, 9.391, 20.218], [7.683, 3.592, 20.231], [5.128, 11.328, 20.211], [2.55, 7.456, 20.202], [5.121, 5.523, 20.219], [2.554, 1.674, 20.225], [2.542, 10.363, 20.648], [2.56, 4.546, 20.632], [7.691, 0.719, 20.666], [5.135, 8.418, 20.636], [7.684, 6.482, 20.636], [5.126, 2.624, 20.668], [1.756, 0.444, 21.522], [1.761, 6.21, 21.467], [6.906, 2.37, 21.544], [4.337, 10.094, 21.48], [6.902, 8.134, 21.496], [4.327, 4.29, 21.501]]}, "structure_relaxed_in_r2scan": {"lattice_angstrom": [[7.707, 0.0, 0.0], [0.0, 11.561, 0.0], [0.794, -1.342, 36.29]], "species": ["O", "O", "O", "O", "O", "O", "O", "O", "O", "O", "O", "O", "Ru", "Ru", "Ru", "Ru", "Ru", "Ru", "O", "O", "O", "O", "O", "O", "O", "O", "O", "O", "P", "P", "O", "O", "P", "P", "P", "P", "Ga", "Ga", "Ga", "Ga", "Ga", "O", "Ga", "P", "P", "P", "P", "P", "P", "Ga", "Ga", "Ga", "Ga", "Ga", "Ga", "P", "P", "P", "P", "P", "P", "Ga", "Ga", "Ga", "Ga", "Ga", "Ga", "P", "P", "P", "P", "P", "P", "Ga", "Ga", "Ga", "Ga", "Ga", "Ga", "P", "P", "P", "P", "P", "P", "Ga", "Ga", "Ga", "Ga", "Ga", "Ga", "P", "P", "P", "P", "P", "P", "Ga", "Ga", "Ga", "Ga", "Ga", "Ga", "P", "P", "P", "P", "P", "P", "Ga", "Ga", "Ga", "Ga", "Ga", "Ga", "P", "P", "O", "P", "P", "P", "P", "O", "Ga", "Ga", "Ga", "Ga", "Ga", "Ga", "O", "O", "O", "O", "O", "O", "O", "O", "O", "O", "O", "O", "Ru", "Ru", "Ru", "Ru", "Ru", "Ru", "O", "O", "O", "O", "O", "O", "O", "O", "O", "O", "O", "O", "Ru", "Ru", "Ru", "Ru", "Ru", "Ru", "O", "O", "O", "O", "O", "O", "O", "O", "O", "O", "O", "O", "Ru", "Ru", "Ru", "Ru", "Ru", "Ru", "O", "O", "O", "O", "O", "O", "O", "O", "O", "O", "O", "O", "Ru", "Ru", "Ru", "Ru", "Ru", "Ru", "O", "O", "O", "O", "O", "O", "O", "O", "O", "O", "O", "O", "Ru", "Ru", "Ru", "Ru", "Ru", "Ru"], "cartesian_positions_angstrom": [[2.723, 7.296, -13.975], [0.179, 9.185, -13.952], [2.74, 1.524, -13.939], [5.285, 11.178, -13.949], [5.314, 5.386, -13.916], [0.145, 3.483, -13.9], [2.733, 10.188, -13.596], [2.701, 4.384, -13.543], [5.295, 8.234, -13.544], [0.118, 0.541, -13.544], [0.214, 6.361, -13.509], [5.309, 2.511, -13.45], [6.126, 6.617, -12.74], [3.453, 8.534, -12.754], [6.088, 0.8, -12.745], [0.982, 10.373, -12.726], [3.491, 2.766, -12.712], [0.979, 4.674, -12.694], [1.817, 8.919, -11.803], [1.538, 2.807, -11.739], [4.268, 6.738, -11.719], [4.211, 1.107, -11.698], [7.092, 10.184, -11.391], [7.133, 5.232, -11.338], [4.362, 9.666, -11.354], [1.565, 0.276, -11.305], [4.23, 4.163, -11.228], [7.112, 1.615, -10.893], [0.998, 1.63, -10.874], [3.854, 5.56, -10.774], [7.205, 7.675, -10.723], [2.296, 5.692, -10.638], [7.335, 9.27, -10.179], [3.992, 0.87, -10.145], [7.182, 6.122, -10.055], [3.862, 10.175, -9.99], [6.025, 1.424, -9.282], [1.761, 9.576, -9.105], [1.518, 5.767, -8.894], [5.219, 5.932, -8.841], [2.062, 1.809, -8.846], [6.184, 3.156, -8.777], [5.644, 9.641, -8.605], [1.933, 3.818, -7.605], [1.872, 7.704, -7.592], [1.953, 11.455, -7.518], [5.814, 4.078, -7.53], [5.964, 0.023, -7.401], [5.624, 7.713, -7.389], [3.892, 0.004, -6.143], [3.856, 3.836, -6.171], [3.719, 7.712, -6.079], [0.129, -0.002, -6.056], [0.026, 3.871, -6.134], [-0.035, 7.698, -6.148], [3.854, 1.927, -4.769], [3.854, 5.781, -4.769], [3.854, 9.634, -4.769], [0.0, 1.927, -4.769], [0.0, 5.781, -4.769], [0.0, 9.634, -4.769], [5.781, 9.634, -3.406], [5.781, 1.927, -3.406], [5.781, 5.781, -3.406], [1.927, 9.634, -3.406], [1.927, 1.927, -3.406], [1.927, 5.781, -3.406], [5.781, 0.0, -2.044], [5.781, 3.854, -2.044], [5.781, 7.708, -2.044], [1.927, 0.0, -2.044], [1.927, 3.854, -2.044], [1.927, 7.708, -2.044], [0.0, 7.708, -0.681], [0.0, 0.0, -0.681], [0.0, 3.854, -0.681], [3.854, 7.708, -0.681], [3.854, 0.0, -0.681], [3.854, 3.854, -0.681], [0.0, 9.634, 0.681], [0.0, 1.927, 0.681], [0.0, 5.781, 0.681], [3.854, 9.634, 0.681], [3.854, 1.927, 0.681], [3.854, 5.781, 0.681], [1.927, 5.781, 2.044], [1.927, 9.634, 2.044], [1.927, 1.927, 2.044], [5.781, 5.781, 2.044], [5.781, 9.634, 2.044], [5.781, 1.927, 2.044], [1.927, 7.708, 3.406], [1.927, 0.0, 3.406], [1.927, 3.854, 3.406], [5.781, 7.708, 3.406], [5.781, 0.0, 3.406], [5.781, 3.854, 3.406], [3.854, 3.854, 4.769], [3.854, 7.708, 4.769], [3.854, 0.0, 4.769], [7.708, 3.854, 4.769], [7.708, 7.708, 4.769], [7.708, 0.0, 4.769], [3.845, 5.813, 6.096], [3.838, 9.626, 6.154], [3.92, 1.88, 6.061], [7.683, 5.759, 6.149], [7.612, 9.64, 6.133], [7.781, 1.958, 6.185], [1.924, 6.152, 7.417], [1.838, 9.892, 7.435], [5.809, 1.761, 7.493], [5.729, 5.792, 7.513], [2.079, 1.812, 7.51], [5.714, 9.512, 7.655], [5.142, 3.738, 8.665], [2.01, 8.038, 8.812], [2.149, 4.967, 8.851], [5.611, 11.483, 8.931], [2.837, 3.563, 8.998], [1.676, 0.063, 8.963], [6.04, 7.534, 9.017], [3.437, 8.257, 9.432], [0.294, 7.81, 10.35], [3.493, 0.041, 10.515], [6.064, 4.046, 10.76], [4.37, 7.2, 10.846], [6.789, 11.026, 10.939], [1.878, 3.138, 11.154], [7.728, 3.396, 11.332], [7.501, 9.338, 11.367], [5.065, 5.473, 11.466], [2.587, 7.092, 11.523], [2.615, 1.491, 11.565], [5.022, 11.179, 11.64], [0.04, 6.695, 11.867], [2.63, 10.479, 11.966], [5.216, 2.822, 11.955], [7.679, 0.665, 12.05], [5.041, 8.405, 12.128], [2.536, 4.505, 12.183], [1.768, 6.266, 12.928], [6.906, 2.322, 12.962], [1.754, 0.386, 12.975], [6.852, 8.175, 12.965], [4.27, 10.026, 13.014], [4.338, 4.316, 13.008], [0.97, 7.904, 13.752], [0.981, 2.105, 13.782], [6.144, 4.045, 13.774], [3.524, 5.964, 13.84], [6.076, 9.809, 13.831], [3.502, 0.139, 13.846], [0.947, 10.757, 14.214], [6.092, 1.156, 14.211], [6.114, 6.943, 14.212], [0.975, 5.031, 14.191], [3.556, 3.081, 14.222], [3.501, 8.817, 14.252], [1.736, 9.106, 15.096], [1.759, 3.352, 15.055], [6.882, 11.044, 15.074], [4.318, 7.187, 15.094], [6.905, 5.285, 15.062], [4.319, 1.415, 15.069], [7.677, 9.385, 15.959], [7.698, 3.615, 15.93], [5.119, 11.324, 15.956], [2.544, 7.451, 15.969], [5.13, 5.525, 15.948], [2.55, 1.688, 15.941], [2.548, 10.349, 16.355], [2.552, 4.571, 16.346], [7.696, 0.722, 16.337], [5.124, 8.426, 16.357], [7.692, 6.503, 16.355], [5.127, 2.648, 16.339], [1.755, 0.451, 17.208], [1.747, 6.217, 17.23], [6.895, 2.38, 17.203], [4.322, 10.086, 17.223], [6.889, 8.157, 17.227], [4.325, 4.3, 17.212], [0.954, 7.885, 18.089], [0.955, 2.107, 18.071], [6.094, 9.824, 18.088], [3.525, 5.956, 18.084], [6.098, 4.03, 18.072], [3.526, 0.191, 18.077], [0.956, 10.79, 18.485], [0.955, 4.985, 18.49], [6.104, 1.155, 18.479], [3.527, 8.857, 18.488], [6.094, 6.918, 18.485], [3.526, 3.072, 18.482], [1.75, 9.125, 19.345], [1.751, 3.32, 19.344], [6.898, 11.056, 19.347], [4.323, 7.19, 19.345], [6.883, 5.255, 19.342], [4.327, 1.416, 19.341], [7.691, 9.398, 20.224], [7.684, 3.598, 20.224], [5.13, 11.33, 20.208], [2.552, 7.458, 20.207], [5.125, 5.523, 20.215], [2.554, 1.677, 20.223], [2.545, 10.363, 20.621], [2.563, 4.544, 20.611], [7.688, 0.72, 20.648], [5.135, 8.422, 20.611], [7.683, 6.49, 20.616], [5.129, 2.627, 20.639], [1.761, 0.451, 21.502], [1.766, 6.217, 21.459], [6.906, 2.388, 21.519], [4.337, 10.103, 21.472], [6.903, 8.144, 21.489], [4.332, 4.297, 21.487]]}}], "notes_on_the_results": {"notes": ["at hole barriers under 0.22 eV the Fermi level is inside r²SCAN's own valence band, whose holes may hold the barrier up", "in all of its cells the two crystals have mixed, so the interface isn't abrupt: the barrier there is that of the mixed layer found, and not of the contact's own crystal and face, and the interface energy includes the heat of that reaction, as far as this thin cell and short search let it go", "the search could add or remove atoms at the chemical potentials given, as if from a reservoir, and the interface energy includes what that gained; had the two crystals been their only source, with pure elements left over, the same cells would give −0.08 J/m², or less if those elements reacted in turn"]}, "run_times": ["structure search with the learned potential PET-MAD, 5 runs (185 to 219 atoms): 924 to 1,763 s each on 16 vCPUs (AMD EPYC, Intel Xeon).", "r²SCAN relaxation in our DFT code, 3 runs (207 to 219 atoms): 215 to 1,614 s each on 16 vCPUs (AMD EPYC).", "r²SCAN single point in our DFT code (207 atoms): 1,273 s on 16 vCPUs (AMD EPYC).", "r²SCAN single point in our DFT code, 2 runs (208 to 219 atoms): 255 to 322 s each on 16 vCPUs (AMD EPYC, Intel Xeon)."]}